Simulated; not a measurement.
{"formula": "RbMnP", "space_group": "P4/nmm", "property": "infrared spectrum", "method": {"name": "r²SCAN+rVV10, from the harmonic vibrations at Γ and the Born charges, with those charges from Berry phases, and with the electronic permittivity in HSE06", "program": "dft", "known_error": "In our tests of r²SCAN on 200 measured infrared and Raman lines of 41 crystals, half of the frequencies were within 1.6% and nine in ten within 7%, soft ones worst, but no intensity was compared with a measurement; none of those tests was on a magnet."}, "notes": ["In our tests HSE06's electronic permittivity was 5% below the measured one in MnO, and 7 to 25% below PBEsol+U's in four oxides.", "By symmetry, the optical modes are 2A1g + B1g + 3Eg, seen in Raman spectra alone; and 2A2u + 2Eu, seen in infrared spectra alone.", "Only a few kinds of bond are examined in naming a mode's motion, so it may also stretch others.", "The lines are at their harmonic, transverse frequencies. Stability away from Γ wasn't calculated. Intensities are areas, averaged over directions and for a mole of the formula as it's written. A relative one has the largest as 100, and is null where symmetry forbids the line. Brackets give the direction of the field that is absorbed. Only the main shares of the kinetic energy are given.", "The remaining notes are on the crystal's structure and ground state.", "Without a U, the gap in r²SCAN+rVV10 of a compound with moments on an open d shell can be several times too narrow.", "r²SCAN+rVV10 can choose the wrong magnetic order, or give one to a crystal that really has none."], "caution": "The crystal's structure or ground state is in some doubt; see the notes after the results.", "structure": {"origin_choice": 2, "cell": {"a": 4.233, "c": 8.051}, "sites": [["Rb", "2c", 0.25, 0.25, 0.3554], ["Mn", "2a", 0.75, 0.25, 0], ["P", "2c", 0.25, 0.25, 0.8357]], "relaxed_in": "r²SCAN+rVV10", "starting_structure": "a calculated one from the Materials Project"}, "values": {"infrared_active_lines": 4, "strongest_line_cm-1": 271, "its_intensity_km_per_mol": 558, "total_intensity_km_per_mol": 667, "highest_polar_longitudinal_frequency_cm-1": 318, "lines": [{"frequency_cm-1": 80, "symmetry": "Eg", "relative_intensity": null, "raman_active": true, "kinetic_energy": "Rb 98%"}, {"frequency_cm-1": 101, "symmetry": "Eu (⊥ c)", "relative_intensity": 4, "raman_active": false, "kinetic_energy": "Rb 50%, Mn 39%"}, {"frequency_cm-1": 102, "symmetry": "A1g", "relative_intensity": null, "raman_active": true, "kinetic_energy": "Rb 98%"}, {"frequency_cm-1": 121, "symmetry": "A2u (∥ c)", "relative_intensity": 7, "raman_active": false, "kinetic_energy": "Rb 50%, Mn 30%, P 20%"}, {"frequency_cm-1": 157, "symmetry": "Eg", "relative_intensity": null, "raman_active": true, "kinetic_energy": "Mn 76%, P 23%"}, {"frequency_cm-1": 166, "symmetry": "B1g", "relative_intensity": null, "raman_active": true, "kinetic_energy": "Mn 100%"}, {"frequency_cm-1": 256, "symmetry": "A1g", "relative_intensity": null, "raman_active": true, "kinetic_energy": "P 98%", "motion": "stretches Mn–P"}, {"frequency_cm-1": 267, "symmetry": "Eg", "relative_intensity": null, "raman_active": true, "kinetic_energy": "P 75%, Mn 24%", "motion": "stretches Mn–P"}, {"frequency_cm-1": 271, "symmetry": "Eu (⊥ c)", "relative_intensity": 100, "raman_active": false, "kinetic_energy": "P 71%, Mn 29%", "motion": "stretches Mn–P"}, {"frequency_cm-1": 291, "symmetry": "A2u (∥ c)", "relative_intensity": 9, "raman_active": false, "kinetic_energy": "P 62%, Mn 38%", "motion": "stretches Mn–P"}]}, "ground_state": {"method": "r²SCAN+rVV10", "program": "dft", "energy_above_hull_meV_per_atom": 0, "magnetic_order": "antiferromagnetic"}, "notes_on_the_results": {"notes": ["The Born charges, as means over directions and each element's atoms, are 1.14 for Rb, 1.16 for Mn and −2.29 for P. A line's dipole needn't follow from the mean Born charges, since their principal values run from 0.20 to 1.63 for Mn and from −2.70 to −1.48 for P.", "The remaining notes are on the crystal's structure and ground state.", "The crystal's relaxation moved far from the starting structure.", "The crystal's strongest bonds, judged by their lengths, formed layers before its relaxation, and now form a three-dimensional network."]}, "run_times": {"this_property": ["r²SCAN+rVV10 finite-difference Γ-point phonons with their ground state (12 atoms, 72 k-points, spin-polarised): 58 s on 16 vCPUs (AMD EPYC).", "r²SCAN+rVV10 single point with Berry-phase polarisation, 9 runs (12 atoms, 243 k-points, spin-polarised): 8 to 59 s each on 16 vCPUs (AMD EPYC), summing to 4.2 min.", "HSE06 single point (12 atoms, 32 k-points, spin-polarised): 29 s on 16 vCPUs (AMD EPYC).", "HSE06 DFPT permittivity and Born charges with their ground state (12 atoms, 32 k-points, 400-point k-mesh for the field's response in a reduced basis, 784-point k-mesh for the sum of the electric susceptibility, 9-point k-mesh for the exact exchange in that response, spin-polarised): 49 min on 32 vCPUs (Intel Xeon).", "Together these used 28 vCPU-hours."]}}